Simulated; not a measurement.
{"formula": "CoCO3", "space_group": "R-3c", "property": "surface energy and band edges", "of": {"face": "(1 0 -1 4)", "termination": "O, with CoCO at 0.75 Å beneath it as cut"}, "method": {"name": "r²SCAN+U (U = 2.3 eV on Co) on a slab, with HSE06 for the band edges that are marked so", "program": "dft", "known_error": "Magnets with a gap are untested, and on ten faces of other crystals ionisation energies were on average 0.8 eV too low in r²SCAN and 0.4 eV off in HSE06, and up to 1.7 and 1.1 too low. No slab in those tests had a U."}, "notes": ["The slab was started in the crystal's magnetic order, and no other was tried at the face.", "The moments are sizes, for each element's outermost atoms, however deep those lie. Each is within a sphere whose radius is about 0.4 of its atom's shortest bond, so a change in that bond at the face changes the value by that alone.", "The cut breaks 11.7 Co–O (2.11 Å) bonds per nm², for the two new faces together.", "In the slab's middle, the orbitals that have a U started from the crystal's own filling. Near its faces they went on from a thinner slab's, which had started from that too. The free atoms were slightly shaken. The outer ions' other fillings weren't searched, and one may lie lower.", "The slab is bare and stoichiometric. A learned potential (PET-OMat) chose its cut and starting positions, from which r²SCAN+U relaxed it, with its middle held. A reconstruction may have been missed.", "The remaining notes are on the crystal's structure and ground state.", "In our tests on oxides, the gap in r²SCAN with a U missed measured ones by 0.5 eV on average, and was about as often too wide as too narrow.", "r²SCAN+U can choose the wrong magnetic order, or give one to a crystal that really has none."], "caution": "Some of these results are doubtful; see the notes after them.", "structure": {"cell": {"a": 4.673, "c": 14.862}, "sites": [["Co", "6b", 0, 0, 0], ["C", "6a", 0, 0, 0.25], ["O", "18e", 0.275, 0, 0.25]], "relaxed_in": "r²SCAN+U (U = 2.3 eV on Co)", "starting_structure": "a measured one from the Crystallography Open Database", "slab": {"atoms": 60, "thickness_A": 16.4, "surface_cell": {"a": 4.67, "b": 7.33, "gamma": 90.0}}}, "values": {"surface_energy_J_per_m2": 0.57, "ionisation_energy_eV": 6.88, "electron_affinity_eV": 3.65, "ionisation_energy_hse06_eV": 7.52, "electron_affinity_hse06_eV": 3.12, "gap_at_face_eV": 3.24, "tensile_surface_stress_averaged_over_directions_N_per_m": 1.7, "outer_atoms_move_out_from_slab_middle_A": {"O": -0.05}, "moment_within_spheres_of_topmost_atoms_μB": {"Co": 2.59}, "their_moment_within_spheres_in_the_crystal_μB": {"Co": 2.64}}, "ground_state": {"method": "r²SCAN+U", "program": "dft", "energy_above_hull_meV_per_atom": 0, "magnetic_order": "antiferromagnetic"}, "notes_on_the_results": {"notes": ["In HSE06 the crystal and the slab may have their open shells in different states, so its band edges are less sure."]}, "run_times": {"this_property": ["The learned potential PET-OMat, first guess at the structure, which DFT may not use (10 atoms): 10 s on 4 vCPUs (AMD EPYC).", "The learned potential PET-OMat, screening and relaxations of candidate slabs, 3 runs (at most 96 atoms): from 73 s (1 face) to 4.9 min (13 faces) on 16 vCPUs, summing to 8.0 min.", "r²SCAN+U relaxation in a fixed cell, 9 runs (spin-polarised): from 15 s (10 atoms, 135 k-points, 5 steps) to 9.0 min (120 atoms, 8 k-points, cell with vacuum, 6 steps) on 16 vCPUs (AMD EPYC), summing to 27 min.", "r²SCAN+U single point, 3 runs (10 atoms, spin-polarised): from 14 s (135 k-points) to 24 s (180 k-points) on 4 vCPUs (AMD EPYC), summing to 56 s.", "r²SCAN+U single point, 9 runs (spin-polarised, cell with vacuum): from 18 s (40 atoms, 6 k-points) to 3.6 min (120 atoms, 10 k-points) on 16 vCPUs (AMD EPYC), summing to 12 min.", "r²SCAN+U single point with band energies, 3 runs (spin-polarised, cell with vacuum): from 2.2 min (60 atoms, 15 k-points, bands at 29 k-points) to 7.3 min (120 atoms, 10 k-points, bands at 22 k-points) on 16 vCPUs (AMD EPYC), summing to 14 min.", "r²SCAN+U single point with band energies, 2 runs (10 atoms, bands at 1 k-point, spin-polarised): 7 s (4×4×4 k-mesh) and 7 s (108 k-points) on 4 vCPUs (AMD EPYC).", "HSE06 single point (10 atoms, 4×4×4 k-mesh, spin-polarised): 9 s on 16 vCPUs (AMD EPYC).", "HSE06 single point (40 atoms, 6 k-points, spin-polarised, cell with vacuum): 29 min on 16 vCPUs (AMD EPYC).", "HSE06 single point, unfinished, 2 runs (spin-polarised, cell with vacuum): 5.0 h (70 atoms, 6 k-points) and 5.0 h (80 atoms, 3 k-points) on 16 vCPUs (AMD EPYC).", "Together these used 184 vCPU-hours.", "These runs were for 3 cuts of its faces together."]}}